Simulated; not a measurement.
{"formula": "Tl3Rh3NpS8", "space_group": "R-3m", "property": "Mössbauer parameters", "of": {"nucleus": "237Np"}, "method": {"name": "r²SCAN", "program": "dft", "known_error": "In our tests its isomer shifts missed 6 measured ones by 6 mm/s on average, of a range of 92."}, "notes": ["The parameters are for atoms at rest. They are calculated with harder PAW data than usual. Velocities are for the γ ray of 59.54 keV.", "The isomer shift is against NpAl₂, from the density at the nucleus by a straight line that is fitted to the measured shifts of 6 sites. So few sites, of which only one is in a metal, make the known error itself unsure. The one of Np(VI) was missed by 16 mm/s when it was left out of the fit. We haven't compared this nucleus's calculated couplings with measured ones.", "Spin–orbit coupling is left out, which can move the gradients at and beside Tl and Np. In our tests it moved some heavy elements' by next to nothing, and Bi's in Bi₂Se₃ by over half.", "The remaining notes are on the crystal's structure and ground state.", "A partly filled 5f shell has several states in r²SCAN, and a calculation can end in one that is up to 0.1 eV per atom above the lowest, with another gap and another ranking of the magnetic orders.", "The ground state's moments on neptunium are the spins alone, without the orbital moments that spin–orbit coupling brings. The real moments on neptunium, and their order, may be quite different, or they may vanish.", "r²SCAN puts the filled 5f levels of neptunium too high and the empty ones too low, which can close a gap, and then makes its magnetic order unreliable.", "r²SCAN can give a metal moments that are too large, or that the real one lacks, and can choose the wrong order."], "caution": "Some of these results are doubtful; see the notes after them.", "structure": {"cell": {"a": 7.173, "c": 22.222}, "sites": [["Tl", "9d", 0.5, 0, 0.5], ["Rh", "9e", 0.5, 0, 0], ["Np", "3a", 0, 0, 0], ["S", "6c", 0, 0, 0.2797], ["S", "18h", 0.1511, 0.8489, 0.6034]], "relaxed_in": "r²SCAN", "starting_structure": "a calculated one from the Alexandria database"}, "values": {"sites": {"Np": {"isomer_shift_mm_per_s": -9, "quadrupole_coupling_mm_per_s": null}}}, "ground_state": {"method": "r²SCAN", "program": "dft", "energy_above_hull_meV_per_atom": 63, "magnetic_order": "ferromagnetic", "kind_of_order_is_decided_in_this_method": false}, "notes_on_the_results": {"notes": ["At Np the quadrupole coupling comes out as 0.80 mm/s in size. That isn't given as a value, since a coarser mesh of k-points changes it by 32.60 mm/s.", "No quadrupole coupling is given as a value, since the f shell may be partly filled, and this calculation can't be relied on for which of its orbitals are filled.", "No hyperfine field is given, since at Np it usually comes mostly from the 5f electrons' orbital moment, which needs spin–orbit coupling.", "The remaining notes are on the crystal's structure and ground state.", "The magnetic order is undecided, since the lowest states are too close to rank with confidence.", "Spin–orbit coupling takes the ground state's density of states at the Fermi level from 0.20 to 0.32 per eV per atom."]}, "run_times": {"this_property": ["r²SCAN single point with electric field gradients, 2 runs (15 atoms, spin-polarised, 800 eV cutoff): 5.8 min (288 k-points) and 12 min (600 k-points) on 16 vCPUs (Intel Xeon)."]}}